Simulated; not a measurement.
{"formula": "Cs3BrCl2", "space_group": "P-3m1", "property": "Bader charges", "method": {"name": "r²SCAN+rVV10, with Bader's analysis of the density", "program": "our DFT code", "known_error": "In our tests on over 100 crystals, our DFT code's and VASP's mean charges of an element differed by 0.01 e in the median, and by about 0.3 e at most, in perchlorates, where our DFT code's match a calculation with all the electrons."}, "notes": ["A Bader charge is not an oxidation state: in a salt it's usually smaller, and in an alloy it also counts how the atoms share the space.", "Our own script averages the atoms' charges, and gives any maximum of the density on a bond between two like atoms of a non-metal or metalloid to those atoms.", "The remaining notes are on the crystal's structure and ground state.", "The gap of a halide in r²SCAN+rVV10 is typically 25 to 35% too narrow, by our tests."], "values": {"mean_charges_e": {"Cs": 0.85, "Br": -0.83, "Cl": -0.86}, "mean_basin_volumes_Å3": {"Cs": 40.3, "Br": 47.9, "Cl": 39.9}}, "structure": {"cell": {"a": 4.965, "c": 12.155}, "sites": [["Cs", "1a", 0, 0, 0], ["Cs", "2d", "1/3", "2/3", 0.3221], ["Br", "1b", 0, 0, 0.5], ["Cl", "2d", "1/3", "2/3", 0.839]], "relaxed_in": "r²SCAN+rVV10", "starting_structure": "a calculated one from the Open Quantum Materials Database"}, "ground_state": {"method": "r²SCAN+rVV10", "program": "our DFT code", "energy_above_hull_meV_per_atom": 41, "magnetic_order": "none"}, "notes_on_the_results": {"notes": ["The basins leave out 4% of the cell, where the density is under 0.001 electrons per bohr³."]}, "run_times": {"this_property": ["Our DFT code, r²SCAN+rVV10 single point with Bader charges (6 atoms, 144 k-points): 22 s on 4 vCPUs (Intel Xeon)."]}}